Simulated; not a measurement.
{"formula": "Sr2SmSbO6", "space_group": "P2_1/c", "property": "Mössbauer parameters", "of": {"nucleus": "121Sb"}, "method": {"name": "r²SCAN", "program": "our DFT code", "known_error": "In our tests its isomer shifts missed 16 measured ones by 0.5 mm/s on average, and its quadrupole couplings missed 83 measured ones of various elements, three of them Sb's, by 10% in the median."}, "notes": ["The parameters are for atoms at rest. Velocities are for the γ ray of 37.13 keV. The coupling is eQVzz, for the ground level's tabulated quadrupole moment Q of −543 mb (Stone, IAEA, INDC(NDS)-0833, 2021).", "The isomer shift is against InSb, from the density at the nucleus by a straight line that is fitted to the measured shifts of 16 sites. In our tests that line put InSb itself at +0.47 mm/s, and not at zero. How well it ranks similar crystals hasn't been tested. Any hyperfine field from the 4f moments of Sm is left out.", "Spin–orbit coupling is left out, which can move the gradients at and beside Sb. In our tests it moved some heavy elements' by next to nothing, and Bi's in Bi₂Se₃ by over half.", "Where the asymmetry is near 1, the signs and Vzz's axis say little.", "The remaining notes are on the crystal's structure and ground state.", "Sm is calculated as trivalent, with its 4f electrons held in the core, so their moment and levels are left out. Its PAW file is pslibrary's, regenerated with an added f projector that was set by agreement with VASP.", "Sm's empty 4f level may really lie below the conduction band, and narrow the gap.", "The gap in r²SCAN is usually too narrow, unless a real 4f level lies inside it.", "The ground state's values with spin–orbit coupling are our DFT code's without it, plus the changes that VASP finds in r²SCAN, since our DFT code can't add it with our PAW files that hold 4f electrons in the core."], "caution": "The crystal's structure or ground state is in some doubt; see the notes after the results.", "values": {"sites": {"Sb": {"isomer_shift_mm_per_s": 8.25, "quadrupole_coupling_mm_per_s": -0.45, "Vzz_1e21_V_per_m2": 1.03, "asymmetry": 0.97, "Vzz_axis": "at 55° to its shortest bond (to O)"}}}, "structure": {"cell": {"a": 5.859, "b": 5.948, "c": 10.159, "beta": 124.89}, "sites": [["Sr", "4e", 0.2602, 0.0388, 0.7503], ["Sm", "2a", 0, 0, 0], ["Sb", "2d", 0.5, 0, 0.5], ["O", "4e", 0.1845, 0.0268, 0.2691], ["O", "4e", 0.2714, 0.6933, 0.0429], ["O", "4e", 0.3582, 0.2276, 0.0473]], "relaxed_in": "r²SCAN", "starting_structure": "a calculated one from the Materials Project"}, "ground_state": {"method": "r²SCAN", "program": "our DFT code", "energy_above_hull_meV_per_atom": 0, "magnetic_order_without_4f_moments": "none"}, "notes_on_the_results": {"notes": ["By Löwdin's projections, Sb's valence shell holds 0.94 s and 1.79 p electrons, of which the p orbital along the axis of Vzz holds 0.59 electrons, and the two across it 0.60 each on average. These counts move charge from anions to cations, so they compare only between sites with like neighbours, and to about 0.03 electron. In our tests an imbalance of under 0.2 electron followed the gradient poorly. In a few test crystals an s electron was worth about −19 mm/s of shift, and a p electron +1.", "The remaining notes are on the crystal's structure and ground state.", "Learned potentials relaxed some other structures of this formula and put them higher, and DFT didn't calculate them, so one may still be lower."]}, "run_times": {"this_property": ["Our DFT code, r²SCAN single point with electric field gradients (20 atoms, 140 k-points): 11 s on 16 vCPUs (AMD EPYC).", "Our DFT code, r²SCAN single point (20 atoms, 140 k-points): 14 s on 16 vCPUs (AMD EPYC).", "Together these used 6.7 vCPU-minutes."]}}